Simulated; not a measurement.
{"title": "Co-reactant's ligand exchange, on TiN(111), with a full layer of NH in the places of the next N: first Ti(NEtMe)₄ binds at N–H and loses NEtMe as HNEtMe; and in this step NH₃ replaces the grafted group's NEtMe with NH₂, releasing HNEtMe", "sort": "co-reactant's ligand exchange", "process": "Steps of this sort occur in a co-reactant's half-cycle of atomic layer deposition. These molecules and this surface are one of many combinations that were calculated for comparison, and need not be a working process.", "equation": "N–Ti(NEtMe)₃* + NH₃ → N–Ti(NH₂)(NEtMe)₂* + HNEtMe", "notation": "A star marks what is bound to the surface. The atoms before a grafted atom count the surface's hydrogens that its ligands have taken, and it may be bonded to more. NEtMe is ethylmethylamido.", "surface": "TiN(111), with a full layer of NH in the places of the next N, carrying the product of N–H* + Ti(NEtMe)₄ → N–Ti(NEtMe)₃* + HNEtMe. As first prepared, its Ti atom was bonded to one N of the face's own", "molecules": ["Ti(NEtMe)₄, tetrakis(ethylmethylamido)titanium", "NH₃, ammonia", "HNEtMe, ethylmethylamine"], "series": [{"series": "on several surfaces: first Ti(NEtMe)₄ binds at X–H and loses NEtMe as HNEtMe; and in this step NH₃ replaces the grafted group's NEtMe with NH₂, releasing HNEtMe", "what_changes": "the surface", "here": "TiN(111), with a full layer of NH in the places of the next N"}, {"series": "on TiN(111), with a full layer of NH in the places of the next N: first TiL₄ binds at N–H and loses L as HL; and in this step NH₃ replaces the grafted group's L with NH₂, releasing HL", "what_changes": "the ligand L", "here": "NEtMe"}], "method": {"slab": "The slab was cut from the bulk crystal, with 7 atomic layers, of which 4 are Ti. The lowest 3 are held at the bulk's places. A held layer of O covers its back. The cell has r²SCAN+rVV10's own lattice constants. The full, ordered layer is an idealised ending. For this record DFT relaxed all but the 48 held atoms of the slab's 156 (Ti₄₉C₉H₃₅N₅₁O₁₂), in a periodic cell of 10.35 by 10.35 Å at 120° (0.93 nm²) that is 27.5 Å high.", "dft": "Plane-wave PAW DFT in our DFT code, with a cutoff of 540 eV (around which the plane waves fade out), a 3×3 mesh of k-points shifted from Γ by 0.5 and 0.5 of a step, Gaussian smearing of 0.2 eV and a dipole correction. Each gas is one molecule in a box, at the same cutoff. Structures were converged on r²SCAN+rVV10's own forces, to 0.03 eV/Å unless a doubt says otherwise, by our optimiser, in which a learned potential only chooses the next point. Each energy is then a single point with a search for lower electronic states, magnetic ones included. The values in rev-vdW-DF2 and RPBE are such single points on r²SCAN+rVV10's structures, and not those methods' own minima or saddles. RPBE has no dispersion term, so can put a state that dispersion binds, as it does a large adsorbed molecule, far too high.", "search": "Paths were searched with the potential PET-MAD (PET-MAD-S 1.6, learned from r²SCAN without spin), with D3(BJ) added. From 9 choices of reacting atoms it relaxed 195 poses with the bonds half made, tried to climb from 32 of them to saddles, and drove the bonds from 20 other starts, and found 38 paths, repeats included. The choices were of these sorts: at the grafted Ti, with the molecule's hydrogen going straight to the NEtMe; at the grafted Ti, with the molecule's proton passed on by an NH bonded to three Ti. A second learned potential made 145 further searches for saddles and relaxed 200 poses of the adsorbed gas. 2 of the lowest paths were then tried in DFT. The record gives one that runs downhill from the gas if there is one, and otherwise the lowest, preferring those without side reactions. Each saddle has a negative curvature in DFT, and was followed down on both sides. A lower path, or another reaction altogether, may exist. Any barrier between the gas and the path's start wasn't searched for in DFT.", "zero_point_terms": "They are harmonic, from the vibrations of 20 atoms at and around the reacting bonds, with all the others held. Each is for r²SCAN+rVV10's own states, and needn't suit a method whose value is between others.", "warnings": "The optimiser's points go through the program's interface for dynamics, which can warn of a trajectory's energy whenever the search jumps to an unrelated structure. A real change of electronic state at a given structure shows against its single point, and is then listed as a doubt."}, "known_errors": ["This sort of step missed our check against measurements. Against 4 measured apparent activation energies, of silanes with silica's OH and of water with Al–CH₃, with zero-point terms added, r²SCAN+rVV10 was off by 0.27 eV on average (31% of their mean size), and too low in 2. On the same structures the error was 0.26 eV (30%) in HSE06-D3(BJ), 0.28 eV (33%) in rev-vdW-DF2, 0.48 eV (56%) in RPBE. Of 5 differences over 0.3 eV between those cases, r²SCAN+rVV10 had the right sign in 3, and was off by 0.45 eV (55%) on average. One reference was measured in supercritical CO₂, and one is our slope through two measured rates. No barrier of a metal precursor, or on a nitride, was checked. As a rough test of energies, one molecule's ligand exchanges in r²SCAN+rVV10 released this share of a whole cycle's measured heat, which includes the film's condensation: 72% for Al₂O₃.", "In 97 random steps of this kind, searched with one potential, a second search with twice the tries found a path more than 0.1 eV lower, or one with no barrier, in 16, where barriers averaged 0.9 eV. Three slower ones hadn't ended, and neither search can find a mechanism that wasn't among its routes.", "On our structures, mostly of non-metals, VASP's single points repeated 133 of r²SCAN+rVV10's barriers to 0.008 eV on average (1% of their mean size), and 159 reaction energies to 0.012 eV (1%). A finer k-mesh moved such values by under 0.01 eV on average (under 1%), and by 0.17 eV at most.", "Energies are electronic ones, extrapolated to no smearing, with no zero-point, thermal or entropy terms and no spin–orbit coupling. They hold for this slab and coverage, and the slab's size wasn't varied for this case."], "doubts": ["Some of these results are doubtful; see the notes after them."], "reacting_bonds": {"site_and_mechanism": "at the grafted Ti, with the molecule's hydrogen going straight to the NEtMe", "bonds_to_form": ["H158–N135", "Ti120–N157"], "bonds_to_break": ["N157–H158"], "bonds_free_to_break_or_stay": ["Ti120–N135"]}, "outcome": "One saddle was found on the path.", "values": [{"quantity": "barrier", "definition": "The energy of the saddle less that of the adsorbed complex. The path itself starts 0.57 eV above the latter, and no barrier between those two was calculated.", "eV": {"r²SCAN+rVV10": 1.38, "rev-vdW-DF2": 1.4, "RPBE": 1.49}, "agreement": "The slab's 2 methods with dispersion span 0.02 eV, or 1% of r²SCAN+rVV10's value.", "zero_point_term_to_add_eV": {"r²SCAN+rVV10": -0.1}}, {"quantity": "saddle's energy from the gas", "definition": "The energy of the saddle less that of the reactants apart. It's negative where the saddle lies below the gas's level.", "eV": {"r²SCAN+rVV10": 1.04, "rev-vdW-DF2": 1.1, "RPBE": 1.64}, "agreement": "The slab's 2 methods with dispersion agree on the sign, and span 0.06 eV, or 6% of r²SCAN+rVV10's value. RPBE, without dispersion, has the same sign as r²SCAN+rVV10.", "zero_point_term_to_add_eV": {"r²SCAN+rVV10": -0.04}}, {"quantity": "reverse barrier", "definition": "The energy of the saddle less that of the path's end.", "eV": {"r²SCAN+rVV10": 1.14, "rev-vdW-DF2": 1.13, "RPBE": 1.68}, "agreement": "The slab's 2 methods with dispersion span 0.01 eV, or 1% of r²SCAN+rVV10's value.", "zero_point_term_to_add_eV": {"r²SCAN+rVV10": -0.12}}, {"quantity": "largest rise", "definition": "Each method's own largest rise from one state to a later one, between the reactants and the products, among the states that it calculated. In r²SCAN+rVV10 it's from the adsorbed complex to the saddle.", "eV": {"r²SCAN+rVV10": 1.38, "rev-vdW-DF2": 1.4, "RPBE": 1.64}, "agreement": "The slab's 2 methods with dispersion span 0.02 eV, or 1% of r²SCAN+rVV10's value.", "zero_point_term_to_add_eV": {"r²SCAN+rVV10": -0.1}}, {"quantity": "adsorption energy", "definition": "The energy of the adsorbed complex less that of the reactants apart. It's negative where the gas binds, before it reacts. Only places near the reacting sites were searched.", "eV": {"r²SCAN+rVV10": -0.35, "rev-vdW-DF2": -0.3, "RPBE": 0.15}, "agreement": "The slab's 2 methods with dispersion agree on the sign, and span 0.05 eV, or 14% of r²SCAN+rVV10's value. RPBE, without dispersion, has the opposite sign to r²SCAN+rVV10.", "zero_point_term_to_add_eV": {"r²SCAN+rVV10": 0.06}}, {"quantity": "reaction energy", "definition": "The energy of the products apart less that of the reactants apart. It's negative where the step releases energy. The surface after was relaxed from this path's end, and may not be in its lowest form.", "eV": {"r²SCAN+rVV10": 0.23, "rev-vdW-DF2": 0.21, "RPBE": -0.52}, "agreement": "The slab's 2 methods with dispersion agree on the sign, and span 0.02 eV, or 9% of r²SCAN+rVV10's value. RPBE, without dispersion, has the opposite sign to r²SCAN+rVV10.", "zero_point_term_to_add_eV": {"r²SCAN+rVV10": 0.03}}, {"quantity": "reaction energy to the lowest product found", "definition": "The same equation's energy, to the lowest product of a separate search over sites and conformers, which a learned potential proposed and DFT relaxed. No path to that product was calculated. This case's series take this value. Its route or site, before it relaxed: at the grafted Ti, with the molecule's proton passed on by an NH bonded to three Ti. In it N93 is bonded to H158, Ti80, Ti77, Ti79 and Ti120; Ti120 is bonded to N147, N135, N157, N101, N87 and N93; N157 is bonded to H159, H160 and Ti120; H158 is bonded to N93. It's the lower of the two in r²SCAN+rVV10, but in RPBE the product of the plain reaction energy lies lower.", "eV": {"r²SCAN+rVV10": 0.17, "rev-vdW-DF2": 0.18, "RPBE": -0.32}, "agreement": "The slab's 2 methods with dispersion agree on the sign, and span 0.01 eV, or 6% of r²SCAN+rVV10's value. RPBE, without dispersion, has the opposite sign to r²SCAN+rVV10."}, {"quantity": "reaction energy before anything leaves", "definition": "The energy of the path's end less that of the reactants apart.", "eV": {"r²SCAN+rVV10": -0.1, "rev-vdW-DF2": -0.04, "RPBE": -0.04}, "agreement": "The slab's 2 methods with dispersion agree on the sign, and span 0.06 eV. RPBE, without dispersion, has the same sign as r²SCAN+rVV10.", "zero_point_term_to_add_eV": {"r²SCAN+rVV10": 0.08}}, {"quantity": "desorption energy of what leaves", "definition": "The energy of the products apart less that of the path's end. It includes the surface's relaxation afterwards, and no barrier to it was searched for.", "eV": {"r²SCAN+rVV10": 0.33, "rev-vdW-DF2": 0.25, "RPBE": -0.48}, "agreement": "The slab's 2 methods with dispersion agree on the sign, and span 0.08 eV, or 24% of r²SCAN+rVV10's value. RPBE, without dispersion, has the opposite sign to r²SCAN+rVV10.", "zero_point_term_to_add_eV": {"r²SCAN+rVV10": -0.05}}], "rate_constants": {"about": "log₁₀ of rates in s⁻¹ over one saddle at one site, by harmonic transition-state theory. Each takes its method's energies, and r²SCAN+rVV10's quantum vibrations of the atoms that the zero-point terms cover, with those under 50 cm⁻¹ raised to that. The spread is that of the methods with dispersion. It isn't the whole error, since tunnelling, other paths, anharmonic motion and the other atoms' entropy are left out. None is given where a barrier is too low for the theory, or from a molecule that the method binds by under 3kT. They haven't been checked against measurements, and aren't rates of growth or etching.", "tables": [{"of": "From the gas over the saddle. It's for a free site and an ideal gas at 1 Torr, and holds while adsorbed molecules mostly desorb again. None is given where they would mostly fill the site.", "rates": [{"celsius": 100, "log10_per_second": {"r²SCAN+rVV10": -11.0, "rev-vdW-DF2": -11.9, "RPBE": -19.2}, "spread_in_decades": 0.9}, {"celsius": 200, "log10_per_second": {"r²SCAN+rVV10": -8.2, "rev-vdW-DF2": -8.9, "RPBE": -14.7}, "spread_in_decades": 0.7}, {"celsius": 300, "log10_per_second": {"r²SCAN+rVV10": -6.4, "rev-vdW-DF2": -6.9, "RPBE": -11.7}, "spread_in_decades": 0.5}, {"celsius": 400, "log10_per_second": {"r²SCAN+rVV10": -5.0, "rev-vdW-DF2": -5.5, "RPBE": -9.5}, "spread_in_decades": 0.5}]}, {"of": "From the adsorbed complex over the saddle. The molecule can desorb instead, so this doesn't rank gases by how readily they react.", "rates": [{"celsius": 100, "log10_per_second": {"r²SCAN+rVV10": -5.4, "rev-vdW-DF2": -5.6, "RPBE": null}, "spread_in_decades": 0.2}, {"celsius": 200, "log10_per_second": {"r²SCAN+rVV10": -1.8, "rev-vdW-DF2": -2.0, "RPBE": null}, "spread_in_decades": 0.2}, {"celsius": 300, "log10_per_second": {"r²SCAN+rVV10": 0.6, "rev-vdW-DF2": 0.4, "RPBE": null}, "spread_in_decades": 0.2}, {"celsius": 400, "log10_per_second": {"r²SCAN+rVV10": 2.2, "rev-vdW-DF2": 2.1, "RPBE": null}, "spread_in_decades": 0.1}]}, {"of": "Backwards from the path's end over the saddle. The molecule can desorb instead, so this doesn't rank gases by how readily they react.", "rates": [{"celsius": 100, "log10_per_second": {"r²SCAN+rVV10": -2.2, "rev-vdW-DF2": -2.2, "RPBE": null}, "spread_in_decades": 0.0}, {"celsius": 200, "log10_per_second": {"r²SCAN+rVV10": 0.7, "rev-vdW-DF2": 0.7, "RPBE": null}, "spread_in_decades": 0.0}, {"celsius": 300, "log10_per_second": {"r²SCAN+rVV10": 2.6, "rev-vdW-DF2": 2.6, "RPBE": null}, "spread_in_decades": 0.0}, {"celsius": 400, "log10_per_second": {"r²SCAN+rVV10": 3.9, "rev-vdW-DF2": 4.0, "RPBE": null}, "spread_in_decades": 0.1}]}]}, "notes": ["The search met a form of the surface 0.03 eV below the one that it began from, and energies count from the lower. A state that doesn't share that form may be too high by about as much.", "The first path began above the adsorbed complex, and had its top at +1.20 eV from the reactants apart in r²SCAN+rVV10. So the potential also drove the step's bonds from that complex, and DFT tried the lowest of those paths. This record gives the second path. The first's last energy is +0.26 eV."], "states": {"about": "All of these are r²SCAN+rVV10's, unless a key names another method. An atom's number is its place in the cell, and a bonded neighbour is any atom within about 1.3 times the sum of the covalent radii, which at a saddle can be a mere contact. Energies count from the surface before the step, with any arriving gas far away. An imaginary wavenumber is from DFT's curvature along a direction that the optimiser's model gave, so its size is a lower limit. Stiff vibrations are the harmonic ones above 1300 cm⁻¹, of the atoms around the reacting bonds alone. Where a molecule has no bound empty level, its LUMO is a state of its box. A d band's centre is taken from 10 eV below the Fermi level to 5 eV above. The dipole is the whole cell's, and is positive where its positive end is on top.", "in_order": [{"state": "the surface before the step", "is": "a minimum", "lengths_Å": {"Ti120–N135": 1.95}, "bonded_neighbours_Å": {"Ti120": "N101 1.94, N147 1.95, N135 1.95, N123 1.95", "N135": "C136 1.45, C134 1.46, Ti120 1.95"}, "bader_charges_e": {"Ti120": 2.08, "N135": -1.2}, "work_function_eV": 2.66, "d_band_centres_from_the_fermi_level_eV": {"Ti120": 0.54}, "dipole_e_Å": 1.67}, {"state": "the arriving gas", "is": "a molecule of NH₃", "lengths_Å": {"N157–H158": 1.01}, "stiff_vibrations_per_cm": [1670, 1671, 3475, 3592, 3594], "bonded_neighbours_Å": {"N157": "H160 1.01, H158 1.01, H159 1.01", "H158": "N157 1.01"}, "bader_charges_e": {"N157": -1.05, "H158": 0.35}, "homo_lumo_gap_eV": {"r²SCAN+rVV10": 6.23}}, {"state": "the adsorbed complex", "is": "a minimum off the path, the lowest that was found with the gas whole, which may lie at another site", "energy_eV": -0.35, "lengths_Å": {"N157–H158": 1.01, "N157–H92": 2.13, "N157–H139": 2.76}, "bonded_neighbours_Å": {"H92": "N91 1.02", "H139": "C133 1.09", "N157": "H158 1.01, H159 1.01, H160 1.01", "H158": "N157 1.01"}, "bader_charges_e": {"H92": 0.42, "H139": -0.01, "N157": -1.07, "H158": 0.36, "sum over the atoms from the gas": 0.01}, "work_function_eV": 2.44, "dipole_e_Å": 1.78}, {"state": "the path's start", "is": "a minimum", "energy_eV": 0.22, "lengths_Å": {"H158–N135": 2.09, "Ti120–N157": 3.76, "N157–H158": 1.02, "Ti120–N135": 1.96}}, {"state": "the saddle", "is": "a saddle", "energy_eV": 1.04, "lengths_Å": {"H158–N135": 1.28, "Ti120–N157": 2.32, "N157–H158": 1.26, "Ti120–N135": 2.26}, "angles_deg": {"N157–H158–N135": 152, "Ti120–N135–H158": 73, "H158–N157–Ti120": 70, "N135–Ti120–N157": 65}, "imaginary_wavenumber_per_cm": 988, "bonded_neighbours_Å": {"Ti120": "N101 1.93, N123 1.96, N147 2.00, N135 2.26, N157 2.32", "N135": "H158 1.28, C136 1.45, C134 1.47, Ti120 2.26", "N157": "H160 1.01, H159 1.01, H158 1.26, Ti120 2.32", "H158": "N157 1.26, N135 1.28"}, "bader_charges_e": {"Ti120": 2.1, "N135": -1.19, "N157": -1.28, "H158": 0.49}, "work_function_eV": 2.74, "dipole_e_Å": 1.63}, {"state": "the path's end", "is": "a minimum", "energy_eV": -0.1, "lengths_Å": {"H158–N135": 1.02, "Ti120–N157": 1.94, "N157–H158": 2.41, "Ti120–N135": 4.25}, "bonded_neighbours_Å": {"Ti120": "N101 1.92, N157 1.94, N123 1.95, N147 1.95", "N135": "H158 1.02, C136 1.45, C134 1.46", "N157": "H160 1.01, H159 1.02, Ti120 1.94", "H158": "N135 1.02"}, "bader_charges_e": {"Ti120": 2.1, "N135": -1.04, "N157": -1.26, "H158": 0.36}, "work_function_eV": 2.71, "dipole_e_Å": 1.64}, {"state": "the surface after the step", "is": "a minimum", "lengths_Å": {"Ti120–N157": 1.93}, "stiff_vibrations_per_cm": [1506, 3492, 3594], "bonded_neighbours_Å": {"Ti120": "N101 1.92, N157 1.93, N147 1.94, N123 1.95", "N157": "H160 1.01, H159 1.01, Ti120 1.93"}, "bader_charges_e": {"Ti120": 2.1, "N157": -1.26}, "work_function_eV": 2.65, "dipole_e_Å": 1.67}, {"state": "the leaving gas", "is": "a molecule of C₃H₉N", "lengths_Å": {"H158–N135": 1.01}, "bonded_neighbours_Å": {"N135": "H158 1.01, C136 1.45, C134 1.45", "H158": "N135 1.01"}, "bader_charges_e": {"N135": -1.03, "H158": 0.33}, "homo_lumo_gap_eV": {"r²SCAN+rVV10": 5.15}}]}, "structures": {"about": "Positions in Å of the reacting groups and the atoms that hold them, with the vacuum along +z. The slab is periodic in its plane, so two bonded atoms may be printed a cell apart. The minima and saddles are r²SCAN+rVV10's.", "the path's start": "N101 5.16 3.03 15.52; Ti120 5.10 3.07 17.45; N123 3.56 2.11 18.21; C133 7.17 3.45 20.86; C134 6.41 2.52 19.92; N135 6.71 2.63 18.49; C136 8.13 2.70 18.25; H137 6.76 3.34 21.87; H138 8.23 3.21 20.91; H139 7.07 4.50 20.57; H140 5.34 2.69 20.07; H141 6.60 1.48 20.25; H142 8.35 2.78 17.19; H143 8.65 1.80 18.64; H144 8.59 3.56 18.75; N147 4.85 4.87 18.22; N157 6.30 -0.43 18.11; H158 6.50 0.58 18.16; H159 6.81 -0.79 17.32; H160 6.68 -0.85 18.95", "the saddle": "N101 5.16 3.00 15.56; Ti120 5.18 2.89 17.48; N123 3.54 2.17 18.27; C133 7.51 3.97 21.07; C134 6.68 3.05 20.18; N135 7.05 2.98 18.75; C136 8.43 3.31 18.46; H137 7.09 3.96 22.08; H138 8.55 3.64 21.14; H139 7.50 5.00 20.72; H140 5.63 3.35 20.25; H141 6.74 2.03 20.62; H142 8.65 3.03 17.43; H143 9.14 2.76 19.10; H144 8.66 4.38 18.56; N147 4.86 4.74 18.17; N157 6.17 0.83 17.91; H158 6.85 1.75 18.45; H159 6.65 0.35 17.16; H160 5.80 0.13 18.54", "the path's end": "N101 5.16 3.00 15.46; Ti120 5.12 2.97 17.38; N123 3.70 1.93 18.23; C133 8.52 4.78 21.81; C134 8.01 3.95 20.64; N135 8.60 4.36 19.37; C136 9.96 3.89 19.20; H137 8.02 4.49 22.73; H138 9.59 4.65 21.96; H139 8.33 5.84 21.63; H140 6.93 4.08 20.55; H141 8.19 2.88 20.85; H142 10.32 4.16 18.21; H143 10.06 2.79 19.32; H144 10.63 4.36 19.93; N147 5.10 4.64 18.39; N157 6.67 2.05 18.09; H158 8.04 3.96 18.63; H159 6.89 1.12 17.76; H160 6.92 2.12 19.06"}, "notes_on_the_results": {"doubts": ["The path's start lies 0.57 eV above the adsorbed complex. No path up to it was converged, so a higher saddle may lie there. Or a much easier way may start from that complex."]}, "run_times": ["search for the lowest product with the learned potential PET-MAD and D3(BJ), 2 runs (160 to 169 atoms): 554 to 1,043 s each on 16 vCPUs (AMD EPYC, Intel Xeon).", "first guesses at the step's saddles with the learned potential PET-MAD and D3(BJ), 2 runs (160 to 169 atoms): 757 to 917 s each on 16 vCPUs (AMD EPYC, Intel Xeon).", "relaxations with a learned potential, and not DFT, 3 runs (147 to 160 atoms): 25 to 58 s each on one shared H100.", "checks of the proposed structures with the learned potential PET-MAD and D3(BJ), 3 runs (160 to 169 atoms): 116 to 440 s each on 8 vCPUs (AMD EPYC, Intel Xeon).", "r²SCAN+rVV10 relaxation in our DFT code, with the learned potential PET-MAD choosing the steps, 17 runs (120 to 160 atoms): 115 to 587 s each on 16 vCPUs (AMD EPYC, AMD EPYC 9755, Intel Xeon).", "r²SCAN+rVV10 single point in our DFT code, with a search for lower electronic states, 26 runs (120 to 160 atoms): 561 to 2,058 s each on 16 vCPUs (AMD EPYC, AMD EPYC 9755, Intel Xeon).", "r²SCAN+rVV10 relaxation of a molecule in our DFT code, with the learned potential PET-MAD choosing the steps (49 atoms): 85 s on 16 vCPUs (AMD EPYC).", "r²SCAN+rVV10 single point of a molecule in our DFT code, with a search for lower electronic states (49 atoms): 47 s on 16 vCPUs (AMD EPYC).", "search for the step's paths with the learned potential PET-MAD and D3(BJ) (160 atoms): 11,911 s on 16 vCPUs (AMD EPYC).", "searches for saddles and their ends with a learned potential, and not DFT, 3 runs (160 atoms): 38 to 449 s each on one shared H100.", "turning groups about their bonds, with no energies: 3 s on 4 vCPUs (Intel Xeon).", "r²SCAN+rVV10 relaxation of a molecule in our DFT code, with the learned potential PET-MAD choosing the steps, 5 runs (4 to 13 atoms): 14 to 37 s each on 8 vCPUs (AMD EPYC, AMD EPYC 9755, Intel Xeon).", "r²SCAN+rVV10 single point of a molecule in our DFT code, with a search for lower electronic states, 5 runs (4 to 13 atoms): 18 to 56 s each on 8 vCPUs (AMD EPYC, AMD EPYC 9755).", "r²SCAN+rVV10 search for saddles and their ends in our DFT code, with the learned potential PET-MAD choosing the steps, 2 runs (160 atoms): 2,483 to 2,563 s each on 16 vCPUs (AMD EPYC, AMD EPYC 9755).", "rev-vdW-DF2 single point in our DFT code, with a search for lower electronic states, 2 runs (147 to 156 atoms): 492 to 688 s each on 16 vCPUs (AMD EPYC 9755, Intel Xeon).", "RPBE single point in our DFT code, with a search for lower electronic states, 2 runs (147 to 156 atoms): 434 to 572 s each on 16 vCPUs (AMD EPYC, AMD EPYC 9755).", "rev-vdW-DF2 single point of a molecule in our DFT code, with a search for lower electronic states, 3 runs (4 to 13 atoms): 10 to 39 s each on 8 vCPUs (AMD EPYC).", "RPBE single point of a molecule in our DFT code, with a search for lower electronic states, 3 runs (4 to 13 atoms): 6 to 20 s each on 8 vCPUs (AMD EPYC).", "rev-vdW-DF2 single points on 6 structures in our DFT code, with a search for lower electronic states (160 atoms): 3,460 s on 16 vCPUs (Intel Xeon).", "RPBE single points on 6 structures in our DFT code, with a search for lower electronic states (160 atoms): 3,601 s on 16 vCPUs (Intel Xeon).", "r²SCAN+rVV10 force constants by finite differences in our DFT code, 12 runs (147 to 160 atoms): 2,339 to 9,666 s each on 16 vCPUs (AMD EPYC, AMD EPYC 9755, Intel Xeon, Intel Xeon Platinum 8375C).", "r²SCAN+rVV10 force constants by finite differences in our DFT code, 3 runs (4 to 13 atoms): 44 to 291 s each on 8 vCPUs (AMD EPYC, Intel Xeon).", "search for paths from the adsorbed complex with the learned potential PET-MAD and D3(BJ) (160 atoms): 4,096 s on 8 vCPUs (AMD EPYC).", "r²SCAN+rVV10 search for a saddle in our DFT code, with the learned potential PET-MAD choosing the steps, 2 runs (160 atoms): 622 to 808 s each on 16 vCPUs (AMD EPYC 9755).", "rev-vdW-DF2 single points on 4 structures in our DFT code, with a search for lower electronic states (160 atoms): 2,997 s on 16 vCPUs (AMD EPYC 9755).", "RPBE single points on 4 structures in our DFT code, with a search for lower electronic states (160 atoms): 3,009 s on 16 vCPUs (AMD EPYC 9755)."]}